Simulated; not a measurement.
{"formula": "SrCuP", "space_group": "P6_3/mmc", "property": "band gap", "method": {"name": "HSE06, without phonons or spin–orbit coupling, but for the values that name the coupling", "program": "dft", "known_error": "In our tests on 80 compounds of Cu or Ag, HSE06 missed the measured gap by 0.35 eV on average, and was usually too narrow."}, "notes": ["The change that spin–orbit coupling makes to the gap is from HSE06 made self-consistent with it."], "caution": "The crystal's structure or ground state is in some doubt; see the notes after the results.", "structure": {"cell": {"a": 4.104, "c": 8.514}, "sites": [["Sr", "2a", 0, 0, 0], ["Cu", "2c", "1/3", "2/3", 0.25], ["P", "2d", "1/3", "2/3", 0.75]], "relaxed_in": "r²SCAN", "starting_structure": "a calculated one from the Materials Project"}, "values": {"band_gap_eV": 0.36, "gap_type": "indirect", "valence_top_at": "Γ", "conduction_bottom_at": "M", "least_direct_gap_eV": 1.05, "least_direct_gap_at": "Γ", "band_gap_with_spin_orbit_eV": 0.34, "least_direct_gap_with_spin_orbit_eV": 1.04}, "ground_state": {"method": "r²SCAN", "program": "dft", "energy_above_hull_meV_per_atom": 0, "band_gap_eV": 0.0, "magnetic_order": "none"}, "notes_on_the_results": {"notes": ["The remaining notes are on the crystal's structure and ground state.", "The ground state's bands, in r²SCAN, touch or overlap only slightly, and that functional can close a real gap."]}, "run_times": {"this_property": ["HSE06 single point with band energies (6 atoms, 196 k-points, bands at 1 k-point): 18 s on 16 vCPUs (AMD EPYC).", "r²SCAN+SOC single point with band energies (6 atoms, 256 k-points, with a search for the band edges): 19 s on 16 vCPUs (AMD EPYC).", "HSE06+SOC single point with band energies (6 atoms, 196 k-points, bands at 1 k-point): 91 s on 16 vCPUs (AMD EPYC).", "Together these used 34 vCPU-minutes."]}}